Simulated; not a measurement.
{"formula": "CaNb2O6", "space_group": "Pbcn", "property": "band gap", "method": {"name": "HSE06, without phonons or spin–orbit coupling, but for the values that name the coupling", "program": "dft", "known_error": "In our tests on 35 oxides of early transition metals to which it gave over 4 eV, HSE06's gap was always wider than the measured one, mostly an edge of absorption, by 1.0 eV on average."}, "notes": ["HSE06's band edges were sought on its k-mesh, at points where the ground state's bands lie at or near their edges, and where its own levels pointed to a narrower gap. So a place that symmetry doesn't fix is usually taken from those bands, and is only rough.", "Coordinates of k are in the reciprocal axes of the conventional cell."], "values": {"band_gap_eV": 5.34, "gap_type": "indirect", "valence_top_at": "near k = (0, 0, 0.32)", "conduction_bottom_at": "Γ", "least_direct_gap_eV": 5.43, "least_direct_gap_at": "Γ", "band_gap_with_spin_orbit_eV": 5.34}, "structure": {"cell": {"a": 15.001, "b": 5.784, "c": 5.218}, "sites": [["Ca", "4c", 0, 0.2221, 0.25], ["Nb", "8d", 0.1651, 0.3138, 0.7009], ["O", "8d", 0.0884, 0.0986, 0.5954], ["O", "8d", 0.0997, 0.4304, 0.9916], ["O", "8d", 0.243, 0.3599, 0.3766]], "relaxed_in": "r²SCAN", "starting_structure": "a measured one from the Crystallography Open Database"}, "ground_state": {"method": "r²SCAN", "program": "dft", "energy_above_hull_meV_per_atom": 0, "band_gap_eV": 4.22, "magnetic_order": "none"}, "notes_on_the_results": {"notes": ["Spin–orbit coupling doesn't change the gap in r²SCAN on this structure, and so is taken not to change HSE06's."]}, "run_times": {"this_property": ["HSE06 single point with band energies (36 atoms, 12 k-points, bands at 1 k-point): 2.6 min on 16 vCPUs (AMD EPYC).", "r²SCAN+SOC single point with band energies (36 atoms, 24 k-points, with a search for the band edges): 22 min on 16 vCPUs (AMD EPYC).", "Together these used 6.5 vCPU-hours.", "Of these, the runs added for a study of the band edges with spin–orbit coupling used 5.8 vCPU-hours."]}}